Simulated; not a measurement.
{"formula": "Y5SnTe4", "space_group": "I4/m", "property": "relaxed structure and formation energy", "method": {"name": "r²SCAN+rVV10", "program": "dft", "known_error": "On compounds with a large volume per atom in our tests, it missed measured formation enthalpies by 0.06 eV per atom and volumes by 1.7% on average. Its competing phases and elements may have used one too. Put on one zero, their energies agreed within 0.13 meV per atom in nine of ten, but about one magnetic run in fifty ended in another state."}, "notes": ["A learned potential took the relaxation's first steps, and DFT finished it. No distortion of lower symmetry was looked for, except any that an order of spins or orbitals brings, so the crystal may be unstable against one.", "The values with spin–orbit coupling rest on a further run, with no atom moved. All the others leave it out.", "The hull is built from a list of measured and predicted phases of these elements, in the same method. Most of those were relaxed by a learned potential and then loosely by DFT, which in a few left the potential's cell as it was.", "In our tests the cohesive energies of 22 transition metals missed by 0.4 eV per atom on average, and a compound carries its elements' errors in proportion.", "The states at the Fermi level are averaged over about 0.1 eV.", "A label such as Y1 counts that element's sites, in the structure's order.", "The formation energy is relative to hcp Y (ferromagnetic in r²SCAN+rVV10, unlike the real metal; the moments lower that metal by about 40 meV per Y atom), grey Sn and trigonal Te.", "Our list of phases has no other structure of this formula, so none was compared."], "values": {"formation_energy_eV_per_atom": -1.483, "energy_above_hull_meV_per_atom": 4, "cohesive_energy_eV_per_atom": 5.0, "band_gap_eV": 0.0, "states_at_fermi_level_per_eV_per_atom": 0.44, "unenhanced_sommerfeld_coefficient_mJ_per_K2_per_mol_of_atoms": 1.04, "density_g_per_cm3": 6.1, "volume_Å3_per_atom": 29.23, "magnetic_order": "none", "formation_energy_with_spin_orbit_eV_per_atom": -1.477, "band_gap_with_spin_orbit_eV": 0.0, "states_at_fermi_level_with_spin_orbit_per_eV_per_atom": 0.44, "dimensions_of_bonding": 3, "is_polar": false, "nearest_neighbours_Å": {"Y–Sn": 2.99, "Y–Te": 3.08}, "neighbours": {"Y1": "2 Sn at 3.07 Å and 4 Te at 3.10 Å", "Y2": "1 Sn at 2.99 Å and 5 Te at 3.08 to 3.14 Å", "Sn": "6 Y (4 at 2.99 and 2 at 3.07 Å) [octahedron]", "Te": "6 Y at 3.08 to 3.14 Å"}, "lowest_mixture_of_other_formulas": [{"formula": "Y3SnTe2", "space_group": "C2/c", "share_of_atoms": 0.6, "formation_energy_eV_per_atom": -1.426, "structure_is_from": "Alexandria"}, {"formula": "YTe", "space_group": "P6_3/mmc", "share_of_atoms": 0.4, "formation_energy_eV_per_atom": -1.578, "structure_is_by_analogy": true}], "energy_above_that_mixture_meV_per_atom": 4}, "structure": {"cell": {"a": 9.751, "c": 6.15}, "sites": [["Y", "2a", 0, 0, 0], ["Y", "8h", 0.2098, 0.4009, 0], ["Sn", "2b", 0, 0, 0.5], ["Te", "8h", 0.0967, 0.697, 0]], "relaxed_in": "r²SCAN+rVV10", "before_relaxation": {"source": "a calculated one from the Alexandria database", "space_group": "I4/m", "cell": {"a": 9.812, "c": 6.173}, "sites": [["Y", "2a", 0, 0, 0], ["Y", "8h", 0.2094, 0.4001, 0], ["Sn", "2b", 0, 0, 0.5], ["Te", "8h", 0.0965, 0.697, 0]]}}, "notes_on_the_results": {"notes": ["Through its 4 Te, Y1 shares edges with 4 Y, and corners with 12 Y (Y–Te–Y 88 to 177°). Through its 5 Te, Y2 shares edges with 8 Y, and corners with 9 Y (Y–Te–Y 86 to 179°). That count leaves out Sn.", "The YTe in the mixture lies 35 meV per atom below a measured form, which is in space group Fm-3m (COD 9008769).", "The relaxed crystal is itself among the listed phases, one from Alexandria.", "No lower state came from starting with parallel spins."]}, "run_times": {"relaxation_and_ground_state": ["The learned potential PET-MAD, first guess at the structure, which DFT may not use (10 atoms): 9 s on 4 vCPUs (AMD EPYC).", "r²SCAN+rVV10 single point, 2 runs (10 atoms): 12 s (108 k-points, light settings) and 15 s (32 k-points, spin-polarised) on 4 vCPUs (AMD EPYC).", "r²SCAN+rVV10 single point, 3 runs (10 atoms): from 7 s (108 k-points, spin-polarised, light settings) to 10 s (320 k-points) on 16 vCPUs (AMD EPYC), summing to 25 s.", "r²SCAN+rVV10 relaxation (10 atoms, 160 k-points, 5 steps): 12 s on 16 vCPUs (AMD EPYC).", "r²SCAN+rVV10 single point with band energies (10 atoms, 160 k-points, bands at 112 k-points): 14 s on 16 vCPUs (AMD EPYC).", "r²SCAN+rVV10 single point with density of states (10 atoms, 81 k-points, 648-point k-mesh for the density of states): 10 s on 16 vCPUs (AMD EPYC).", "r²SCAN+rVV10+SOC single point with density of states (10 atoms, 81 k-points, 648-point k-mesh for the density of states): 26 s on 16 vCPUs (AMD EPYC).", "Together these used 26 vCPU-minutes."]}}